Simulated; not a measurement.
{"material": "amorphous Zr₀.₉Al₀.₁O₁.₉₅ on GaN", "family": "amorphous insulators on GaN and silicon carbide", "design": {"channel": "GaN", "host": "Zr", "guest": "Al", "share": 0.1, "nitrogen": 0}, "what": "one periodic stack of amorphous Zr₀.₉Al₀.₁O₁.₉₅ and GaN(0001), with two interfaces", "formula": "Al4Ga120Zr33H18N120O81", "method": "Quenched from the melt with the learned potential PET-MAD, and partly relaxed in r²SCAN with the channel's inner planes held. The barriers use this stack's line-up, HSE06 edges for the channel, and dielectric-dependent PBE0 edges for the vibrating glass. The channel is two mirrored halves, whose backs are capped with hydrogen and face each other across a gap.", "check_against_measurements": {"summary": "Barriers for holes were compared with 18 photoemission values from three groups, mostly of simple oxides on GaN. A change of insulator within one group's values was 0.63 eV off, against 1.03 eV for predicting no change, but among the metal oxides alone it was hardly better than predicting no change. Barriers for electrons failed the same check (1.6 eV off, no better than no change), and oxynitrides, the interface's own dipole and the other properties are unchecked.", "properties": {"barrier for holes": {"bar": "missed, with an error in a change of 0.63 eV, where 0.5 was allowed and predicting no change gives 1.03", "least_change_taken_as_resolved": "0.65 eV"}}, "failed": {"barrier for electrons": "an error in a change of 1.63 eV, against a bar of 0.50 and 1.60 for predicting no change"}}, "known_limit": "Against 12 measured cases on GaN and SiC, ten of this method's conduction edges were within about 0.8 eV, as often high as low. MgO's was about 3 eV too low, and that of an oxide of Al and Ti 1.5 eV too high. So a change in the barrier for electrons between insulators was no better than predicting none.", "caveats": ["By our own rule, a cell is partly crystallised if its cations' strongest Bragg peak is over half a perfect crystal's. Glassy ones have 0.15 to 0.4 of it, and some lie between.", "The hybrid's gaps of these glasses can miss those of real films by about 2 eV either way. Silica's is 9.9 eV against a measured 8.9 (Afanas'ev and Stesmans, 2000), and MgO's barriers on GaN are 2.3 eV for holes and 0.1 for electrons, against a measured 1.2 and 2.8 (Supardan and colleagues, 2019)."], "against_photoemission": "This very pair wasn't compared. In the check's ZrO₂ on GaN, the insulator's conduction edge over the channel's valence edge is 0.32 eV below one group's measured value, and the barrier for holes is 0.75 eV above one group's measured value. This design may miss by another amount.", "quench_ps": 13.8, "partly_crystallised": false, "strongest_bragg_peak_of_the_cations": 0.418, "barriers_ev": {"electrons": 1.289, "holes": 1.202}, "r2scan_gap_at_one_k_point_ev": 2.362, "largest_force_left_ev_angstrom": 0.108, "structure_from_learned_potential": {"lattice_angstrom": [[9.567, 5.524, 0.0], [-9.567, 5.524, 0.0], [0.0, 0.0, 44.515]], "sites_fractional": [["Ga", 0.9968, 0.5031, 0.6291], ["Ga", 0.1636, 0.8357, 0.6316], ["Ga", 0.0018, 0.0062, 0.6312], ["Ga", 0.1643, 0.3376, 0.6282], ["Ga", 0.3316, 0.6701, 0.6282], ["Ga", 0.3326, 0.1654, 0.63], ["Ga", 0.4972, 0.5007, 0.6306], ["Ga", 0.6665, 0.8346, 0.6315], ["Ga", 0.4977, 0.9996, 0.6317], ["Ga", 0.6609, 0.3288, 0.6273], ["Ga", 0.8308, 0.6667, 0.6309], ["Ga", 0.8326, 0.1697, 0.6306], ["N", 0.1627, 0.67, 0.6155], ["N", 0.3312, 0.9981, 0.6161], ["N", 0.1682, 0.1706, 0.6158], ["N", 0.3333, 0.503, 0.6155], ["N", 0.501, 0.836, 0.6162], ["N", 0.4957, 0.3338, 0.6157], ["N", 0.6651, 0.6662, 0.616], ["N", 0.8343, 0.0034, 0.617], ["N", 0.6641, 0.1615, 0.6152], ["N", 0.8282, 0.5, 0.6155], ["N", 0.9967, 0.8361, 0.617], ["N", 0.9962, 0.3364, 0.6149], ["Ga", 0.166, 0.6676, 0.5718], ["Ga", 0.3333, 0.9993, 0.5723], ["Ga", 0.1668, 0.1668, 0.572], ["Ga", 0.334, 0.5005, 0.5717], ["Ga", 0.5009, 0.8343, 0.5723], ["Ga", 0.4987, 0.3335, 0.5718], ["Ga", 0.6666, 0.6667, 0.5724], ["Ga", 0.8336, 0.0004, 0.5727], ["Ga", 0.6663, 0.1648, 0.5717], ["Ga", 0.8329, 0.5006, 0.5717], ["Ga", 0.9996, 0.8337, 0.5726], ["Ga", 0.999, 0.3336, 0.5715], ["N", 0.0, 0.5, 0.5576], ["N", 0.1667, 0.8333, 0.5576], ["N", 0.0, 0.0, 0.5576], ["N", 0.1667, 0.3333, 0.5576], ["N", 0.3333, 0.6667, 0.5576], ["N", 0.3333, 0.1667, 0.5576], ["N", 0.5, 0.5, 0.5576], ["N", 0.6667, 0.8333, 0.5576], ["N", 0.5, 0.0, 0.5576], ["N", 0.6667, 0.3333, 0.5576], ["N", 0.8333, 0.6667, 0.5576], ["N", 0.8333, 0.1667, 0.5576], ["Ga", 0.0, 0.5, 0.5136], ["Ga", 0.1667, 0.8333, 0.5136], ["Ga", 0.0, 0.0, 0.5136], ["Ga", 0.1667, 0.3333, 0.5136], ["Ga", 0.3333, 0.6667, 0.5136], ["Ga", 0.3333, 0.1667, 0.5136], ["Ga", 0.5, 0.5, 0.5136], ["Ga", 0.6667, 0.8333, 0.5136], ["Ga", 0.5, 0.0, 0.5136], ["Ga", 0.6667, 0.3333, 0.5136], ["Ga", 0.8333, 0.6667, 0.5136], ["Ga", 0.8333, 0.1667, 0.5136], ["N", 0.1667, 0.6667, 0.4992], ["N", 0.3333, 1.0, 0.4992], ["N", 0.1667, 0.1667, 0.4992], ["N", 0.3333, 0.5, 0.4992], ["N", 0.5, 0.8333, 0.4992], ["N", 0.5, 0.3333, 0.4992], ["N", 0.6667, 0.6667, 0.4992], ["N", 0.8333, 1.0, 0.4992], ["N", 0.6667, 0.1667, 0.4992], ["N", 0.8333, 0.5, 0.4992], ["N", 0.0, 0.8333, 0.4992], ["N", 1.0, 0.3333, 0.4992], ["Ga", 0.1667, 0.6667, 0.4553], ["Ga", 0.3333, 1.0, 0.4553], ["Ga", 0.1667, 0.1667, 0.4553], ["Ga", 0.3333, 0.5, 0.4553], ["Ga", 0.5, 0.8333, 0.4553], ["Ga", 0.5, 0.3333, 0.4553], ["Ga", 0.6667, 0.6667, 0.4553], ["Ga", 0.8333, 1.0, 0.4553], ["Ga", 0.6667, 0.1667, 0.4553], ["Ga", 0.8333, 0.5, 0.4553], ["Ga", 0.0, 0.8333, 0.4553], ["Ga", 1.0, 0.3333, 0.4553], ["N", 0.0, 0.5, 0.4409], ["N", 0.1667, 0.8333, 0.4409], ["N", 0.0, 0.0, 0.4409], ["N", 0.1667, 0.3333, 0.4409], ["N", 0.3333, 0.6667, 0.4409], ["N", 0.3333, 0.1667, 0.4409], ["N", 0.5, 0.5, 0.4409], ["N", 0.6667, 0.8333, 0.4409], ["N", 0.5, 0.0, 0.4409], ["N", 0.6667, 0.3333, 0.4409], ["N", 0.8333, 0.6667, 0.4409], ["N", 0.8333, 0.1667, 0.4409], ["Ga", 0.0, 0.5, 0.3969], ["Ga", 0.1667, 0.8333, 0.3969], ["Ga", 0.0, 0.0, 0.3969], ["Ga", 0.1667, 0.3333, 0.3969], ["Ga", 0.3333, 0.6667, 0.3969], ["Ga", 0.3333, 0.1667, 0.3969], ["Ga", 0.5, 0.5, 0.3969], ["Ga", 0.6667, 0.8333, 0.3969], ["Ga", 0.5, 0.0, 0.3969], ["Ga", 0.6667, 0.3333, 0.3969], ["Ga", 0.8333, 0.6667, 0.3969], ["Ga", 0.8333, 0.1667, 0.3969], ["N", 0.1667, 0.6667, 0.3825], ["N", 0.3333, 1.0, 0.3825], ["N", 0.1667, 0.1667, 0.3825], ["N", 0.3333, 0.5, 0.3825], ["N", 0.5, 0.8333, 0.3825], ["N", 0.5, 0.3333, 0.3825], ["N", 0.6667, 0.6667, 0.3825], ["N", 0.8333, 1.0, 0.3825], ["N", 0.6667, 0.1667, 0.3825], ["N", 0.8333, 0.5, 0.3825], ["N", 0.0, 0.8333, 0.3825], ["N", 1.0, 0.3333, 0.3825], ["H", 0.3333, 1.0, 0.3596], ["H", 0.1667, 0.1667, 0.3596], ["H", 0.3333, 0.5, 0.3596], ["H", 0.5, 0.8333, 0.3596], ["H", 0.6667, 0.6667, 0.3596], ["H", 0.6667, 0.1667, 0.3596], ["H", 0.8333, 0.5, 0.3596], ["H", 0.0, 0.8333, 0.3596], ["H", 1.0, 0.3333, 0.3596], ["Ga", 0.0063, 0.5042, 0.9999], ["Ga", 0.1699, 0.8341, 0.0047], ["Ga", 0.0058, 0.0001, 0.001], ["Ga", 0.1697, 0.3308, 0.0017], ["Ga", 0.338, 0.6645, 0.0019], ["Ga", 0.3394, 0.1701, 0.0005], ["Ga", 0.5039, 0.5036, 0.9982], ["Ga", 0.6729, 0.8361, 0.9988], ["Ga", 0.5043, 0.0035, 0.9997], ["Ga", 0.6742, 0.3356, 0.999], ["Ga", 0.8349, 0.6666, 0.9993], ["Ga", 0.8366, 0.1669, 0.9988], ["N", 0.1721, 0.6669, 0.0158], ["N", 0.339, 0.0033, 0.0155], ["N", 0.1714, 0.1661, 0.0157], ["N", 0.3371, 0.4976, 0.0151], ["N", 0.5048, 0.8352, 0.0134], ["N", 0.5075, 0.3383, 0.0128], ["N", 0.6689, 0.6674, 0.0141], ["N", 0.8387, 0.0026, 0.014], ["N", 0.6726, 0.1693, 0.0144], ["N", 0.8385, 0.5022, 0.0142], ["N", 0.9994, 0.8314, 0.0151], ["N", 0.0022, 0.3348, 0.0135], ["Ga", 0.167, 0.6657, 0.0591], ["Ga", 0.3351, 0.0014, 0.0589], ["Ga", 0.1673, 0.1663, 0.0589], ["Ga", 0.3343, 0.4994, 0.0586], ["Ga", 0.5012, 0.8342, 0.0578], ["Ga", 0.5016, 0.3348, 0.0575], ["Ga", 0.6667, 0.6666, 0.0578], ["Ga", 0.8337, 0.0004, 0.0579], ["Ga", 0.6679, 0.1674, 0.058], ["Ga", 0.8338, 0.5004, 0.0579], ["Ga", 0.9987, 0.8327, 0.0588], ["Ga", 0.9998, 0.3335, 0.0579], ["N", 0.0, 0.5, 0.0727], ["N", 0.1667, 0.8333, 0.0727], ["N", 0.0, 0.0, 0.0727], ["N", 0.1667, 0.3333, 0.0727], ["N", 0.3333, 0.6667, 0.0727], ["N", 0.3333, 0.1667, 0.0727], ["N", 0.5, 0.5, 0.0727], ["N", 0.6667, 0.8333, 0.0727], ["N", 0.5, 0.0, 0.0727], ["N", 0.6667, 0.3333, 0.0727], ["N", 0.8333, 0.6667, 0.0727], ["N", 0.8333, 0.1667, 0.0727], ["Ga", 0.0, 0.5, 0.1167], ["Ga", 0.1667, 0.8333, 0.1167], ["Ga", 0.0, 0.0, 0.1167], ["Ga", 0.1667, 0.3333, 0.1167], ["Ga", 0.3333, 0.6667, 0.1167], ["Ga", 0.3333, 0.1667, 0.1167], ["Ga", 0.5, 0.5, 0.1167], ["Ga", 0.6667, 0.8333, 0.1167], ["Ga", 0.5, 0.0, 0.1167], ["Ga", 0.6667, 0.3333, 0.1167], ["Ga", 0.8333, 0.6667, 0.1167], ["Ga", 0.8333, 0.1667, 0.1167], ["N", 0.1667, 0.6667, 0.1311], ["N", 0.3333, 1.0, 0.1311], ["N", 0.1667, 0.1667, 0.1311], ["N", 0.3333, 0.5, 0.1311], ["N", 0.5, 0.8333, 0.1311], ["N", 0.5, 0.3333, 0.1311], ["N", 0.6667, 0.6667, 0.1311], ["N", 0.8333, 1.0, 0.1311], ["N", 0.6667, 0.1667, 0.1311], ["N", 0.8333, 0.5, 0.1311], ["N", 0.0, 0.8333, 0.1311], ["N", 1.0, 0.3333, 0.1311], ["Ga", 0.1667, 0.6667, 0.175], ["Ga", 0.3333, 1.0, 0.175], ["Ga", 0.1667, 0.1667, 0.175], ["Ga", 0.3333, 0.5, 0.175], ["Ga", 0.5, 0.8333, 0.175], ["Ga", 0.5, 0.3333, 0.175], ["Ga", 0.6667, 0.6667, 0.175], ["Ga", 0.8333, 1.0, 0.175], ["Ga", 0.6667, 0.1667, 0.175], ["Ga", 0.8333, 0.5, 0.175], ["Ga", 0.0, 0.8333, 0.175], ["Ga", 1.0, 0.3333, 0.175], ["N", 0.0, 0.5, 0.1894], ["N", 0.1667, 0.8333, 0.1894], ["N", 0.0, 0.0, 0.1894], ["N", 0.1667, 0.3333, 0.1894], ["N", 0.3333, 0.6667, 0.1894], ["N", 0.3333, 0.1667, 0.1894], ["N", 0.5, 0.5, 0.1894], ["N", 0.6667, 0.8333, 0.1894], ["N", 0.5, 0.0, 0.1894], ["N", 0.6667, 0.3333, 0.1894], ["N", 0.8333, 0.6667, 0.1894], ["N", 0.8333, 0.1667, 0.1894], ["Ga", 0.0, 0.5, 0.2334], ["Ga", 0.1667, 0.8333, 0.2334], ["Ga", 0.0, 0.0, 0.2334], ["Ga", 0.1667, 0.3333, 0.2334], ["Ga", 0.3333, 0.6667, 0.2334], ["Ga", 0.3333, 0.1667, 0.2334], ["Ga", 0.5, 0.5, 0.2334], ["Ga", 0.6667, 0.8333, 0.2334], ["Ga", 0.5, 0.0, 0.2334], ["Ga", 0.6667, 0.3333, 0.2334], ["Ga", 0.8333, 0.6667, 0.2334], ["Ga", 0.8333, 0.1667, 0.2334], ["N", 0.1667, 0.6667, 0.2478], ["N", 0.3333, 1.0, 0.2478], ["N", 0.1667, 0.1667, 0.2478], ["N", 0.3333, 0.5, 0.2478], ["N", 0.5, 0.8333, 0.2478], ["N", 0.5, 0.3333, 0.2478], ["N", 0.6667, 0.6667, 0.2478], ["N", 0.8333, 1.0, 0.2478], ["N", 0.6667, 0.1667, 0.2478], ["N", 0.8333, 0.5, 0.2478], ["N", 0.0, 0.8333, 0.2478], ["N", 1.0, 0.3333, 0.2478], ["H", 0.3333, 1.0, 0.2707], ["H", 0.1667, 0.1667, 0.2707], ["H", 0.3333, 0.5, 0.2707], ["H", 0.5, 0.8333, 0.2707], ["H", 0.6667, 0.6667, 0.2707], ["H", 0.6667, 0.1667, 0.2707], ["H", 0.8333, 0.5, 0.2707], ["H", 0.0, 0.8333, 0.2707], ["H", 1.0, 0.3333, 0.2707], ["O", 0.4978, 0.5264, 0.956], ["Zr", 0.8566, 0.5111, 0.93], ["O", 0.8534, 0.788, 0.8034], ["O", 0.1378, 0.8409, 0.6732], ["O", 0.4767, 0.986, 0.6738], ["O", 0.1197, 0.3202, 0.909], ["O", 0.8744, 0.4939, 0.7292], ["O", 0.0374, 0.0103, 0.9597], ["O", 0.8231, 0.8429, 0.8982], ["O", 0.0362, 0.6622, 0.908], ["O", 0.1802, 0.029, 0.7776], ["O", 0.6985, 0.8312, 0.9584], ["Zr", 0.9955, 0.335, 0.8783], ["Zr", 0.4045, 0.5811, 0.8636], ["O", 0.8838, 0.1105, 0.8932], ["O", 0.5332, 0.209, 0.9015], ["O", 0.724, 0.4152, 0.8482], ["O", 0.8486, 0.3443, 0.9067], ["Al", 0.9608, 0.1155, 0.8241], ["Zr", 0.1996, 0.5153, 0.7001], ["O", 0.3852, 0.6262, 0.7208], ["Zr", 0.1678, 0.0184, 0.7011], ["O", 0.7699, 0.8772, 0.7508], ["Zr", 0.238, 0.8626, 0.767], ["O", 0.5296, 0.035, 0.9594], ["O", 0.9698, 0.7491, 0.8547], ["Zr", 0.4455, 0.0331, 0.8738], ["Zr", 0.9977, 0.936, 0.8701], ["Al", 0.701, 0.8025, 0.8145], ["O", 0.5008, 0.4841, 0.8419], ["Zr", 0.1923, 0.2467, 0.7635], ["O", 0.6274, 0.6285, 0.7237], ["Zr", 0.5605, 0.3883, 0.8763], ["O", 0.098, 0.0974, 0.8404], ["O", 0.6676, 0.1725, 0.7225], ["O", 0.3098, 0.676, 0.669], ["O", 0.4569, 0.2024, 0.8452], ["O", 0.3075, 0.2871, 0.8027], ["O", 0.4143, 0.4531, 0.7608], ["Zr", 0.71, 0.0364, 0.7543], ["O", 0.5553, 0.8856, 0.73], ["O", 0.3556, 0.7757, 0.7724], ["O", 0.2189, 0.9601, 0.8577], ["O", 0.8944, 0.1683, 0.739], ["Al", 0.6678, 0.6703, 0.6854], ["O", 0.3611, 0.819, 0.8594], ["O", 0.6273, 0.8946, 0.7919], ["O", 0.8193, 0.6602, 0.6738], ["O", 0.7459, 0.2054, 0.7818], ["O", 0.1448, 0.708, 0.8187], ["Zr", 0.6915, 0.9083, 0.8806], ["Zr", 0.921, 0.3626, 0.7602], ["O", 0.8424, 0.1576, 0.9559], ["Zr", 0.9369, 0.6525, 0.8132], ["O", 0.5892, 0.3643, 0.7143], ["O", 0.3315, 0.9631, 0.7251], ["Zr", 0.1505, 0.7387, 0.868], ["Zr", 0.2045, 0.7007, 0.936], ["O", 0.1763, 0.8382, 0.9633], ["O", 0.9757, 0.5159, 0.6705], ["O", 0.3364, 0.1447, 0.6714], ["Zr", 0.4889, 0.1626, 0.7035], ["Zr", 0.1291, 0.4943, 0.8193], ["O", 0.3324, 0.1974, 0.7267], ["Zr", 0.6745, 0.683, 0.9314], ["Zr", 0.6545, 0.2659, 0.8179], ["O", 0.7126, 0.3423, 0.9577], ["Zr", 0.9569, 0.9067, 0.7644], ["Zr", 0.2713, 0.0994, 0.8206], ["O", 0.8299, 0.9537, 0.8412], ["Zr", 0.0002, 0.1437, 0.9328], ["Zr", 0.0105, 0.1971, 0.6999], ["O", 0.0252, 0.5412, 0.9585], ["O", 0.1744, 0.6838, 0.7186], ["O", 0.7046, 0.5284, 0.9053], ["O", 0.034, 0.5245, 0.8577], ["O", 0.5771, 0.054, 0.8382], ["O", 0.9488, 0.2612, 0.8346], ["O", 0.577, 0.7793, 0.8443], ["O", 0.3173, 0.6353, 0.9606], ["O", 0.4098, 0.4379, 0.8964], ["Zr", 0.4468, 0.4198, 0.7171], ["O", 0.8542, 0.196, 0.6725], ["O", 0.5086, 0.514, 0.6725], ["Zr", 0.6697, 0.165, 0.9317], ["O", 0.0377, 0.0529, 0.6726], ["O", 0.5969, 0.0085, 0.8986], ["O", 0.9216, 0.47, 0.7978], ["O", 0.8181, 0.6465, 0.9575], ["O", 0.3392, 0.6247, 0.8204], ["O", 0.9902, 0.0967, 0.7863], ["Zr", 0.2105, 0.0043, 0.9377], ["Zr", 0.99, 0.6697, 0.7017], ["O", 0.5887, 0.6421, 0.7934], ["O", 0.2819, 0.8933, 0.909], ["O", 0.1693, 0.3146, 0.9605], ["O", 0.671, 0.8177, 0.6717], ["O", 0.5827, 0.3604, 0.7936], ["O", 0.3607, 0.9808, 0.8019], ["O", 0.0255, 0.7519, 0.7742], ["O", 0.3417, 0.1645, 0.9591], ["O", 0.2618, 0.6, 0.9038], ["O", 0.1102, 0.0519, 0.9053], ["Al", 0.4869, 0.4502, 0.7996], ["O", 0.2136, 0.3449, 0.721], ["Zr", 0.5454, 0.7063, 0.7535], ["Zr", 0.4413, 0.8453, 0.8158], ["Zr", 0.3077, 0.4715, 0.9318], ["O", 0.5511, 0.7142, 0.8998], ["O", 0.6449, 0.2816, 0.6672], ["O", 0.0049, 0.3815, 0.7153], ["O", 0.151, 0.3578, 0.6688], ["Zr", 0.8038, 0.3377, 0.6953], ["O", 0.0641, 0.0838, 0.7309], ["Zr", 0.3889, 0.8247, 0.7033], ["O", 0.1045, 0.3864, 0.7773], ["O", 0.0181, 0.8418, 0.724], ["O", 0.1984, 0.4255, 0.8542]]}, "structure_after_r2scan": {"lattice_angstrom": [[9.567, 5.524, 0.0], [-9.567, 5.524, 0.0], [0.0, 0.0, 44.515]], "sites_fractional": [["Ga", 0.9956, 0.5018, 0.6291], ["Ga", 0.1616, 0.8341, 0.6316], ["Ga", 0.9999, 0.0044, 0.6311], ["Ga", 0.1623, 0.3358, 0.6283], ["Ga", 0.3298, 0.6686, 0.6284], ["Ga", 0.3306, 0.1636, 0.6302], ["Ga", 0.4949, 0.4983, 0.6305], ["Ga", 0.6643, 0.8326, 0.6317], ["Ga", 0.4958, 0.9979, 0.6319], ["Ga", 0.6588, 0.3273, 0.6274], ["Ga", 0.8288, 0.6653, 0.631], ["Ga", 0.8308, 0.1678, 0.6303], ["N", 0.1613, 0.6689, 0.6155], ["N", 0.3296, 0.9966, 0.6161], ["N", 0.1664, 0.1691, 0.6159], ["N", 0.3313, 0.5016, 0.6155], ["N", 0.4992, 0.8345, 0.6163], ["N", 0.4937, 0.3318, 0.6157], ["N", 0.6632, 0.6644, 0.616], ["N", 0.8322, 0.0012, 0.617], ["N", 0.6622, 0.1603, 0.6153], ["N", 0.8267, 0.4987, 0.6157], ["N", 0.9949, 0.8345, 0.6169], ["N", 0.9947, 0.335, 0.6149], ["Ga", 0.1658, 0.6675, 0.5719], ["Ga", 0.3331, 0.9991, 0.5724], ["Ga", 0.1668, 0.1667, 0.572], ["Ga", 0.3336, 0.5004, 0.5718], ["Ga", 0.5007, 0.8344, 0.5724], ["Ga", 0.4986, 0.3333, 0.5718], ["Ga", 0.6665, 0.6666, 0.5724], ["Ga", 0.8332, 1.0, 0.5727], ["Ga", 0.666, 0.1647, 0.5718], ["Ga", 0.8326, 0.5005, 0.5718], ["Ga", 0.9994, 0.8336, 0.5726], ["Ga", 0.9989, 0.3335, 0.5715], ["N", 0.0, 0.5, 0.5576], ["N", 0.1667, 0.8333, 0.5576], ["N", 0.0, 0.0, 0.5576], ["N", 0.1667, 0.3333, 0.5576], ["N", 0.3333, 0.6667, 0.5576], ["N", 0.3333, 0.1667, 0.5576], ["N", 0.5, 0.5, 0.5576], ["N", 0.6667, 0.8333, 0.5576], ["N", 0.5, 0.0, 0.5576], ["N", 0.6667, 0.3333, 0.5576], ["N", 0.8333, 0.6667, 0.5576], ["N", 0.8333, 0.1667, 0.5576], ["Ga", 0.0, 0.5, 0.5136], ["Ga", 0.1667, 0.8333, 0.5136], ["Ga", 0.0, 0.0, 0.5136], ["Ga", 0.1667, 0.3333, 0.5136], ["Ga", 0.3333, 0.6667, 0.5136], ["Ga", 0.3333, 0.1667, 0.5136], ["Ga", 0.5, 0.5, 0.5136], ["Ga", 0.6667, 0.8333, 0.5136], ["Ga", 0.5, 0.0, 0.5136], ["Ga", 0.6667, 0.3333, 0.5136], ["Ga", 0.8333, 0.6667, 0.5136], ["Ga", 0.8333, 0.1667, 0.5136], ["N", 0.1667, 0.6667, 0.4992], ["N", 0.3333, 1.0, 0.4992], ["N", 0.1667, 0.1667, 0.4992], ["N", 0.3333, 0.5, 0.4992], ["N", 0.5, 0.8333, 0.4992], ["N", 0.5, 0.3333, 0.4992], ["N", 0.6667, 0.6667, 0.4992], ["N", 0.8333, 1.0, 0.4992], ["N", 0.6667, 0.1667, 0.4992], ["N", 0.8333, 0.5, 0.4992], ["N", 0.0, 0.8333, 0.4992], ["N", 1.0, 0.3333, 0.4992], ["Ga", 0.1667, 0.6667, 0.4553], ["Ga", 0.3333, 1.0, 0.4553], ["Ga", 0.1667, 0.1667, 0.4553], ["Ga", 0.3333, 0.5, 0.4553], ["Ga", 0.5, 0.8333, 0.4553], ["Ga", 0.5, 0.3333, 0.4553], ["Ga", 0.6667, 0.6667, 0.4553], ["Ga", 0.8333, 1.0, 0.4553], ["Ga", 0.6667, 0.1667, 0.4553], ["Ga", 0.8333, 0.5, 0.4553], ["Ga", 0.0, 0.8333, 0.4553], ["Ga", 1.0, 0.3333, 0.4553], ["N", 0.0, 0.5, 0.4409], ["N", 0.1667, 0.8333, 0.4409], ["N", 0.0, 0.0, 0.4409], ["N", 0.1667, 0.3333, 0.4409], ["N", 0.3333, 0.6667, 0.4409], ["N", 0.3333, 0.1667, 0.4409], ["N", 0.5, 0.5, 0.4409], ["N", 0.6667, 0.8333, 0.4409], ["N", 0.5, 0.0, 0.4409], ["N", 0.6667, 0.3333, 0.4409], ["N", 0.8333, 0.6667, 0.4409], ["N", 0.8333, 0.1667, 0.4409], ["Ga", 0.0, 0.5, 0.3969], ["Ga", 0.1667, 0.8333, 0.3969], ["Ga", 0.0, 0.0, 0.3969], ["Ga", 0.1667, 0.3333, 0.3969], ["Ga", 0.3333, 0.6667, 0.3969], ["Ga", 0.3333, 0.1667, 0.3969], ["Ga", 0.5, 0.5, 0.3969], ["Ga", 0.6667, 0.8333, 0.3969], ["Ga", 0.5, 0.0, 0.3969], ["Ga", 0.6667, 0.3333, 0.3969], ["Ga", 0.8333, 0.6667, 0.3969], ["Ga", 0.8333, 0.1667, 0.3969], ["N", 0.1667, 0.6667, 0.3825], ["N", 0.3333, 1.0, 0.3825], ["N", 0.1667, 0.1667, 0.3825], ["N", 0.3333, 0.5, 0.3825], ["N", 0.5, 0.8333, 0.3825], ["N", 0.5, 0.3333, 0.3825], ["N", 0.6667, 0.6667, 0.3825], ["N", 0.8333, 1.0, 0.3825], ["N", 0.6667, 0.1667, 0.3825], ["N", 0.8333, 0.5, 0.3825], ["N", 0.0, 0.8333, 0.3825], ["N", 1.0, 0.3333, 0.3825], ["H", 0.3333, 1.0, 0.3596], ["H", 0.1667, 0.1667, 0.3596], ["H", 0.3333, 0.5, 0.3596], ["H", 0.5, 0.8333, 0.3596], ["H", 0.6667, 0.6667, 0.3596], ["H", 0.6667, 0.1667, 0.3596], ["H", 0.8333, 0.5, 0.3596], ["H", 0.0, 0.8333, 0.3596], ["H", 1.0, 0.3333, 0.3596], ["Ga", 0.0056, 0.504, 0.9996], ["Ga", 0.17, 0.8341, 0.0045], ["Ga", 0.0057, 0.9997, 0.0011], ["Ga", 0.1695, 0.3302, 0.0017], ["Ga", 0.3367, 0.6637, 0.0016], ["Ga", 0.3388, 0.1694, 0.0004], ["Ga", 0.5029, 0.5033, 0.998], ["Ga", 0.6726, 0.8353, 0.9987], ["Ga", 0.504, 0.0029, 0.9997], ["Ga", 0.6736, 0.3347, 0.9988], ["Ga", 0.834, 0.6655, 0.9991], ["Ga", 0.836, 0.1664, 0.9987], ["N", 0.1714, 0.6667, 0.0157], ["N", 0.339, 0.0031, 0.0154], ["N", 0.1715, 0.1657, 0.0157], ["N", 0.3367, 0.4975, 0.015], ["N", 0.5041, 0.8342, 0.0133], ["N", 0.5071, 0.3379, 0.0127], ["N", 0.6686, 0.6667, 0.014], ["N", 0.8385, 0.0021, 0.0139], ["N", 0.6724, 0.1688, 0.0143], ["N", 0.8379, 0.5016, 0.0141], ["N", 0.9992, 0.8305, 0.0149], ["N", 0.0021, 0.3346, 0.0134], ["Ga", 0.1669, 0.6658, 0.059], ["Ga", 0.3351, 0.0014, 0.0588], ["Ga", 0.1674, 0.1664, 0.0588], ["Ga", 0.3343, 0.4995, 0.0585], ["Ga", 0.5011, 0.834, 0.0577], ["Ga", 0.5015, 0.3347, 0.0574], ["Ga", 0.6667, 0.6665, 0.0577], ["Ga", 0.8337, 0.0004, 0.0579], ["Ga", 0.6678, 0.1674, 0.0579], ["Ga", 0.8338, 0.5003, 0.0578], ["Ga", 0.9985, 0.8325, 0.0586], ["Ga", 0.9996, 0.3333, 0.0578], ["N", 0.0, 0.5, 0.0727], ["N", 0.1667, 0.8333, 0.0727], ["N", 0.0, 0.0, 0.0727], ["N", 0.1667, 0.3333, 0.0727], ["N", 0.3333, 0.6667, 0.0727], ["N", 0.3333, 0.1667, 0.0727], ["N", 0.5, 0.5, 0.0727], ["N", 0.6667, 0.8333, 0.0727], ["N", 0.5, 0.0, 0.0727], ["N", 0.6667, 0.3333, 0.0727], ["N", 0.8333, 0.6667, 0.0727], ["N", 0.8333, 0.1667, 0.0727], ["Ga", 0.0, 0.5, 0.1167], ["Ga", 0.1667, 0.8333, 0.1167], ["Ga", 0.0, 0.0, 0.1167], ["Ga", 0.1667, 0.3333, 0.1167], ["Ga", 0.3333, 0.6667, 0.1167], ["Ga", 0.3333, 0.1667, 0.1167], ["Ga", 0.5, 0.5, 0.1167], ["Ga", 0.6667, 0.8333, 0.1167], ["Ga", 0.5, 0.0, 0.1167], ["Ga", 0.6667, 0.3333, 0.1167], ["Ga", 0.8333, 0.6667, 0.1167], ["Ga", 0.8333, 0.1667, 0.1167], ["N", 0.1667, 0.6667, 0.1311], ["N", 0.3333, 1.0, 0.1311], ["N", 0.1667, 0.1667, 0.1311], ["N", 0.3333, 0.5, 0.1311], ["N", 0.5, 0.8333, 0.1311], ["N", 0.5, 0.3333, 0.1311], ["N", 0.6667, 0.6667, 0.1311], ["N", 0.8333, 1.0, 0.1311], ["N", 0.6667, 0.1667, 0.1311], ["N", 0.8333, 0.5, 0.1311], ["N", 0.0, 0.8333, 0.1311], ["N", 1.0, 0.3333, 0.1311], ["Ga", 0.1667, 0.6667, 0.175], ["Ga", 0.3333, 1.0, 0.175], ["Ga", 0.1667, 0.1667, 0.175], ["Ga", 0.3333, 0.5, 0.175], ["Ga", 0.5, 0.8333, 0.175], ["Ga", 0.5, 0.3333, 0.175], ["Ga", 0.6667, 0.6667, 0.175], ["Ga", 0.8333, 1.0, 0.175], ["Ga", 0.6667, 0.1667, 0.175], ["Ga", 0.8333, 0.5, 0.175], ["Ga", 0.0, 0.8333, 0.175], ["Ga", 1.0, 0.3333, 0.175], ["N", 0.0, 0.5, 0.1894], ["N", 0.1667, 0.8333, 0.1894], ["N", 0.0, 0.0, 0.1894], ["N", 0.1667, 0.3333, 0.1894], ["N", 0.3333, 0.6667, 0.1894], ["N", 0.3333, 0.1667, 0.1894], ["N", 0.5, 0.5, 0.1894], ["N", 0.6667, 0.8333, 0.1894], ["N", 0.5, 0.0, 0.1894], ["N", 0.6667, 0.3333, 0.1894], ["N", 0.8333, 0.6667, 0.1894], ["N", 0.8333, 0.1667, 0.1894], ["Ga", 0.0, 0.5, 0.2334], ["Ga", 0.1667, 0.8333, 0.2334], ["Ga", 0.0, 0.0, 0.2334], ["Ga", 0.1667, 0.3333, 0.2334], ["Ga", 0.3333, 0.6667, 0.2334], ["Ga", 0.3333, 0.1667, 0.2334], ["Ga", 0.5, 0.5, 0.2334], ["Ga", 0.6667, 0.8333, 0.2334], ["Ga", 0.5, 0.0, 0.2334], ["Ga", 0.6667, 0.3333, 0.2334], ["Ga", 0.8333, 0.6667, 0.2334], ["Ga", 0.8333, 0.1667, 0.2334], ["N", 0.1667, 0.6667, 0.2478], ["N", 0.3333, 1.0, 0.2478], ["N", 0.1667, 0.1667, 0.2478], ["N", 0.3333, 0.5, 0.2478], ["N", 0.5, 0.8333, 0.2478], ["N", 0.5, 0.3333, 0.2478], ["N", 0.6667, 0.6667, 0.2478], ["N", 0.8333, 1.0, 0.2478], ["N", 0.6667, 0.1667, 0.2478], ["N", 0.8333, 0.5, 0.2478], ["N", 0.0, 0.8333, 0.2478], ["N", 1.0, 0.3333, 0.2478], ["H", 0.3333, 1.0, 0.2707], ["H", 0.1667, 0.1667, 0.2707], ["H", 0.3333, 0.5, 0.2707], ["H", 0.5, 0.8333, 0.2707], ["H", 0.6667, 0.6667, 0.2707], ["H", 0.6667, 0.1667, 0.2707], ["H", 0.8333, 0.5, 0.2707], ["H", 0.0, 0.8333, 0.2707], ["H", 1.0, 0.3333, 0.2707], ["O", 0.4932, 0.5248, 0.9561], ["Zr", 0.8505, 0.5076, 0.9297], ["O", 0.84, 0.7791, 0.8043], ["O", 0.1324, 0.8373, 0.6731], ["O", 0.474, 0.983, 0.6738], ["O", 0.1118, 0.3191, 0.9095], ["O", 0.8682, 0.4905, 0.7283], ["O", 0.0354, 0.0086, 0.9599], ["O", 0.8167, 0.8387, 0.8984], ["O", 0.0309, 0.6579, 0.908], ["O", 0.1675, 0.0233, 0.7778], ["O", 0.6943, 0.8279, 0.9583], ["Zr", 0.9863, 0.3286, 0.8783], ["Zr", 0.3941, 0.5766, 0.8631], ["O", 0.8767, 0.1055, 0.8938], ["O", 0.5275, 0.2058, 0.901], ["O", 0.7176, 0.4243, 0.8461], ["O", 0.8398, 0.3394, 0.9066], ["Al", 0.9495, 0.1084, 0.824], ["Zr", 0.1915, 0.5109, 0.7], ["O", 0.3766, 0.6196, 0.7207], ["Zr", 0.1635, 0.0147, 0.7012], ["O", 0.7625, 0.8674, 0.7506], ["Zr", 0.2225, 0.8548, 0.7659], ["O", 0.5276, 0.0317, 0.9593], ["O", 0.9615, 0.7449, 0.8552], ["Zr", 0.4385, 0.0297, 0.873], ["Zr", 0.9909, 0.9329, 0.8701], ["Al", 0.6883, 0.7933, 0.8145], ["O", 0.4872, 0.4765, 0.8414], ["Zr", 0.178, 0.2384, 0.7636], ["O", 0.6183, 0.6212, 0.7235], ["Zr", 0.5524, 0.3853, 0.8755], ["O", 0.0884, 0.0918, 0.8399], ["O", 0.6669, 0.1735, 0.7223], ["O", 0.3056, 0.6725, 0.6691], ["O", 0.4495, 0.1995, 0.8453], ["O", 0.2942, 0.2807, 0.8023], ["O", 0.4043, 0.4462, 0.7605], ["Zr", 0.7059, 0.0284, 0.7543], ["O", 0.5486, 0.8799, 0.7304], ["O", 0.3423, 0.7709, 0.772], ["O", 0.2112, 0.9566, 0.8575], ["O", 0.8891, 0.1629, 0.7389], ["Al", 0.6612, 0.6642, 0.6854], ["O", 0.3529, 0.8163, 0.8585], ["O", 0.6176, 0.8858, 0.7915], ["O", 0.8153, 0.6579, 0.674], ["O", 0.7356, 0.195, 0.7815], ["O", 0.1282, 0.6935, 0.8194], ["Zr", 0.6834, 0.9026, 0.8806], ["Zr", 0.909, 0.3551, 0.7598], ["O", 0.8398, 0.1559, 0.9561], ["Zr", 0.9176, 0.6387, 0.8149], ["O", 0.5791, 0.3589, 0.715], ["O", 0.328, 0.9601, 0.7248], ["Zr", 0.1416, 0.7336, 0.8676], ["Zr", 0.2001, 0.6984, 0.9354], ["O", 0.1772, 0.8383, 0.9631], ["O", 0.976, 0.5135, 0.6706], ["O", 0.3326, 0.1429, 0.6715], ["Zr", 0.4838, 0.1598, 0.7038], ["Zr", 0.1178, 0.4879, 0.8195], ["O", 0.3228, 0.1903, 0.7264], ["Zr", 0.6702, 0.6803, 0.931], ["Zr", 0.6518, 0.2655, 0.8169], ["O", 0.7085, 0.3385, 0.9576], ["Zr", 0.9473, 0.8964, 0.7653], ["Zr", 0.2639, 0.0944, 0.8204], ["O", 0.8204, 0.9483, 0.8418], ["Zr", 0.9961, 0.1411, 0.933], ["Zr", 0.0053, 0.1915, 0.6999], ["O", 0.02, 0.5394, 0.9583], ["O", 0.1688, 0.6797, 0.7183], ["O", 0.697, 0.5233, 0.9052], ["O", 0.0215, 0.5162, 0.8583], ["O", 0.5688, 0.0531, 0.8369], ["O", 0.9376, 0.2537, 0.8349], ["O", 0.5673, 0.7722, 0.8443], ["O", 0.3099, 0.6313, 0.9605], ["O", 0.4035, 0.4338, 0.8964], ["Zr", 0.4356, 0.4127, 0.7169], ["O", 0.8499, 0.192, 0.6722], ["O", 0.504, 0.5087, 0.6723], ["Zr", 0.6642, 0.1615, 0.9311], ["O", 0.032, 0.0472, 0.6726], ["O", 0.5903, 0.0055, 0.8977], ["O", 0.9004, 0.456, 0.798], ["O", 0.8135, 0.6435, 0.9574], ["O", 0.3282, 0.6194, 0.8202], ["O", 0.9737, 0.0863, 0.7862], ["Zr", 0.2078, 0.0029, 0.9372], ["Zr", 0.9848, 0.6658, 0.7015], ["O", 0.5771, 0.6332, 0.7933], ["O", 0.2761, 0.8897, 0.9085], ["O", 0.1681, 0.3113, 0.9606], ["O", 0.6639, 0.8117, 0.6719], ["O", 0.567, 0.3477, 0.7931], ["O", 0.3437, 0.9696, 0.8018], ["O", 0.012, 0.7424, 0.7762], ["O", 0.3392, 0.1613, 0.9591], ["O", 0.2587, 0.5977, 0.9034], ["O", 0.1031, 0.0485, 0.9052], ["Al", 0.4742, 0.4414, 0.7991], ["O", 0.2027, 0.3384, 0.7214], ["Zr", 0.5367, 0.698, 0.7532], ["Zr", 0.4307, 0.8407, 0.8148], ["Zr", 0.3033, 0.4685, 0.9316], ["O", 0.5446, 0.7102, 0.8999], ["O", 0.6407, 0.2828, 0.6674], ["O", 0.9974, 0.376, 0.7153], ["O", 0.1471, 0.3536, 0.6689], ["Zr", 0.8001, 0.3327, 0.6947], ["O", 0.0539, 0.0746, 0.7306], ["Zr", 0.3842, 0.8208, 0.7033], ["O", 0.0911, 0.3789, 0.7777], ["O", 0.0291, 0.8379, 0.7264], ["O", 0.1881, 0.4206, 0.8543]]}, "definitions": "The barrier for holes is the channel's valence edge less the insulator's, and that for electrons is the insulator's conduction edge less the channel's. By our own rule, the glass's valence edge passes over one filled level for every 20 anions, which in oxides usually puts it 0.2 to 0.7 eV under the highest, and with nitrogen can put it further. Its conduction edge passes over up to as many empty levels that are spread over fewer than ten atoms.", "run_times": ["r²SCAN and HSE06 on the channel's crystal (4 atoms): 11 s on 16 vCPUs (Intel Xeon).", "melt, quench and vibrations of the glass with PET-MAD, 6 runs (103 atoms): 2,084 to 2,220 s each on 4 vCPUs (AMD EPYC).", "r²SCAN relaxation of the glass in the DFT code, 6 runs (103 atoms): 127 to 911 s each on 16 vCPUs (AMD EPYC, Intel Xeon).", "levels of the glass in the DFT code, once with HSE06 and twice with dielectric-dependent PBE0, 6 runs (103 atoms): 203 to 425 s each on 16 vCPUs (AMD EPYC, Intel Xeon).", "melt and quench of the insulator on the channel with PET-MAD, 10 runs (286 atoms): 629 to 1,552 s each on 16 vCPUs (AMD EPYC, Intel Xeon).", "r²SCAN relaxation of the stack in the DFT code, 10 runs (376 atoms): 419 to 1,064 s each on 16 vCPUs (AMD EPYC, Intel Xeon)."]}